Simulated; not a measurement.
{"formula": "Ti2FeNiSb2", "space_group": "R3m", "property": "dielectric response", "method": {"name": "r²SCAN perturbation theory, at 0 K", "program": "dft"}, "notes": ["In our tests on crystals that have gaps under 1.5 eV and no Pb or Bi, the electronic permittivity was up to 40% off.", "The indices and the reflectance, at normal incidence, hold well below the gap and above the vibrations, and the polarisability is by Clausius and Mossotti's relation. A single permittivity is a mean over directions, and the single index and the reflectance follow from the mean electronic permittivity. The principal indices are listed lowest first, and the birefringence is their spread.", "Tensors have x along a and y in the plane of a and b, and a Born tensor is that of the atom at its site's listed position, with a row for each direction of the field. An element's sites are numbered in the structure's order.", "The listed frequencies are harmonic, at Γ and transverse, with each degenerate set given once. Stability away from Γ wasn't calculated.", "The static permittivity is for a cell that keeps its shape, so it leaves out any part from a piezoelectric strain.", "The values leave out spin–orbit coupling."], "caution": "Some of these results are doubtful; see the notes after them.", "values": {"static_permittivity": 31.4, "electronic_permittivity": 20.4, "ionic_permittivity": 11.0, "refractive_index": 4.51, "principal_refractive_indices": [4.49, 4.524, 4.524], "birefringence": 0.035, "reflectance_below_the_gap": 0.406, "electronic_polarisability_Å3_per_formula_unit": 21.0, "static_permittivity_tensor": [[31.8, 0, 0], [0, 31.8, 0], [0, 0, 30.6]], "electronic_permittivity_tensor": [[20.5, 0, 0], [0, 20.5, 0], [0, 0, 20.2]], "born_charges_e": [{"site": "Ti1", "mean": 2.78, "tensor": [[2.57, 0, 0], [0, 2.57, 0], [0, 0, 3.19]]}, {"site": "Ti2", "mean": 3.52, "tensor": [[3.85, 0, 0], [0, 3.85, 0], [0, 0, 2.87]]}, {"site": "Fe", "mean": -6.93, "tensor": [[-7.04, 0, 0], [0, -7.04, 0], [0, 0, -6.71]]}, {"site": "Ni", "mean": -3.7, "tensor": [[-3.6, 0, 0], [0, -3.6, 0], [0, 0, -3.9]]}, {"site": "Sb1", "mean": 1.57, "tensor": [[1.42, 0, 0], [0, 1.42, 0], [0, 0, 1.87]]}, {"site": "Sb2", "mean": 2.76, "tensor": [[2.8, 0, 0], [0, 2.8, 0], [0, 0, 2.67]]}], "infrared_active_frequencies_cm-1": [125, 180, 205, 228, 237, 238, 251, 266, 271, 295], "permittivity_that_each_adds": [0.0, 0.0, 0.6, 0.46, 0.1, 0.44, 0.44, 1.54, 6.38, 1.03], "other_optical_frequencies_cm-1": [], "highest_polar_longitudinal_frequency_cm-1": 338}, "structure": {"cell": {"a": 4.176, "c": 20.228}, "sites": [["Ti", "3a", 0, 0, 0], ["Ti", "3a", 0, 0, 0.4927], ["Fe", "3a", 0, 0, 0.1182], ["Ni", "3a", 0, 0, 0.6221], ["Sb", "3a", 0, 0, 0.2447], ["Sb", "3a", 0, 0, 0.7483]], "relaxed_in": "r²SCAN", "starting_structure": "a calculated one from the Materials Project"}, "ground_state": {"method": "r²SCAN", "program": "dft", "energy_above_hull_meV_per_atom": 0, "magnetic_order": "none"}, "notes_on_the_results": {"notes": ["The k-mesh may be coarse for the vibrations. It wasn't refined further, since a small error in their forces would change the static permittivity by under 4%.", "The least direct gap is only 1.25 eV in r²SCAN, whose gaps are usually too narrow, so the electronic permittivity and the figures that grow with it may be too large. In our tests r²SCAN's ε∞ was 7% above measurement in GaAs, but 29% in Cu₂O, whose band edge has d states.", "Of the 11.0 that the ions add to the mean permittivity, 6.38 comes from the vibration at 271 cm⁻¹ (kinetic energy 70% Fe, 14% Ti and 13% Sb), 1.54 from that at 266 cm⁻¹ (78% Ti and 17% Fe) and 1.03 from that at 295 cm⁻¹ (52% Fe and 44% Ti). The lowest vibration that adds 0.1 or more is at 205 cm⁻¹ (47% Ti, 28% Ni and 25% Sb), and adds 0.60. The polar vibrations' mean frequency, weighted by what each adds and taken over inverse squares, is 262 cm⁻¹.", "The lowest optical vibration's kinetic energy is 69% Sb, 15% Ni and 13% Fe, and the highest one's 52% Fe and 44% Ti.", "The remaining notes are on the crystal's structure and ground state.", "Without spin–orbit coupling, a narrow gap in r²SCAN of a compound of Sb, Te, Hg or Tl can be too wide as well as too narrow."], "on_the_method": {"known_error": "In our tests against measurements, in r²SCAN, electronic permittivities over 5, in transition metals' compounds, were typically 16% too high (12 crystals), and static ones from 20 to 40 were 16% off (20, mostly measured at room temperature)."}}, "run_times": {"this_property": ["r²SCAN DFPT Γ-point phonons, permittivity and Born charges with their ground state (6 atoms, 256 k-points, further k-points of its own for the field's response): 19 s on 16 vCPUs (AMD EPYC)."]}}